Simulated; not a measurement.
{"formula": "WO3", "space_group": "P2_1/c", "property": "a dopant's or impurity's charge states, levels and formation energy", "of": {"defect": "P on W's site"}, "series": ["Guests on W's site in WO3 (P2_1/c)", "P on W's site in different crystals"], "results": {"r²SCAN": {"method": {"name": "r²SCAN supercell at one k-point, searched from several starting structures in PBEsol, corrected for its size, and set against HSE06's band edges, with the energies of the states that are stable or nearly so from a larger supercell of 160 atoms", "program": "VASP 6.6.1 for the supercells and the alignment of the band edges, and our DFT code for the host's permittivities, gap in HSE06 and competing phases, with our own scripts for the search, the relaxations and the size correction", "known_error": "As it's run here, 23 levels of single acceptors were 0.20 eV from measured ones on average, or 48% of their mean depth, and mostly too deep. It gave no value for 1 more, which may be the harder ones. The tests of the method as it's run here weren't blind: the calculation, and our rules for which values count, were refined after results on those cases had been seen, though nothing was fitted to them. With earlier builds and no larger supercell, a blind test missed our pass mark on 15 acceptors, whose depths were 0.20 eV from measured ones on average (75% of the mean depth), and mostly too large. Formation energies were checked only for 8 interstitial 3d metals in Si, and were 0.43 eV (16%) from measured ones on average, and mostly too low.", "formation_energies": "They are VASP's, all raised by 0.32 eV, which is our DFT code's difference from it on single points at a charge of +2, each with its own elements. That is because VASP's PAW files here are lighter. At a charge of −1 the shifted energy still lies about 0.14 eV below our DFT code's. The codes' difference can change with the guest's valence and bonds, so at another charge most of that shift may not apply."}, "values": {"host_band_gap_in_HSE06_eV": 3.1, "stable_charges": [3, 2, -1], "further_charges_may_be_stable": true, "transition_levels": [{"charges": "+3/+2", "above_valence_band_eV": 0.84, "below_conduction_band_eV": 2.27}, {"charges": "+2/-1", "above_valence_band_eV": 1.66, "below_conduction_band_eV": 1.45}], "formation_energy_with_fermi_level_at_valence_band_top_eV": {"+3": -0.81, "+2": 0.03, "+1": 1.71, "0": 3.94, "-1": 5.0}, "formation_energy_with_fermi_level_in_mid_gap_eV": 3.13, "growth_for_these_energies": {"favours_the_defect": "most", "chemical_potentials_from_elements_at_0_K_eV": {"P": -5.31, "W": -5.96}, "in_equilibrium_with": ["O₂ gas at 1000 K and 1 bar", "solid W₂O₃(PO₄)₂ from the Materials Project"]}, "unpaired_electrons": {"+3": 0, "+2": 1, "-1": 0}}, "bader_charges": {"method": "Bader's partition of r²SCAN's density in our DFT code, on VASP's structures and spins, in units of e. They are usually much smaller than formal charges.", "by_the_cell's_charge": {"+3": {"guest": 3.93, "atom_that_it_replaces": 3.18, "nearest_neighbours": [{"element": "O", "count": 4, "mean_charge": -1.28, "in_the_perfect_crystal": -1.06}]}, "+2": {"guest": 3.89, "atom_that_it_replaces": 3.18, "nearest_neighbours": [{"element": "O", "count": 4, "mean_charge": -1.22, "in_the_perfect_crystal": -1.06}]}, "−1": {"guest": 3.9, "atom_that_it_replaces": 3.18, "nearest_neighbours": [{"element": "O", "count": 4, "mean_charge": -1.44, "in_the_perfect_crystal": -1.07}]}}}, "second_code": {"method": "Our DFT code repeated the stable states in r²SCAN as single points on VASP's structures and spins, with its own PAW files and its own energies of the elements. It then searched each for a lower electronic state, with the spin free and the atoms held. The structures, the band edges, any change in a larger supercell and any hydrogen-like estimate are taken from the first calculation, so those aren't checked.", "levels_above_valence_band": {"(+3/+2)": {"VASP_eV": 0.84, "dft_eV": 0.85, "difference_as_percent_of_the_gap": 0.5}, "(+2/−1)": {"VASP_eV": 1.66, "dft_eV": 1.7, "difference_as_percent_of_the_gap": 1.5}}, "formation_energy_from_the_elements_in_mid_gap": {"VASP_eV": 3.46, "dft_eV": 3.78, "difference_as_percent": 9.1}, "search_by_charge": {"+3": "It found no state more than 0.05 eV lower.", "+2": "It found no state more than 0.05 eV lower.", "−1": "It found no state more than 0.05 eV lower."}}}, "HSE06": {"method": {"name": "HSE06 supercell at one k-point, with the atoms relaxed from where r²SCAN left them after a search in PBEsol, and corrected for its size, with r²SCAN's changes of energy in a larger supercell of 160 atoms", "program": "Our DFT code, after the semilocal runs in VASP 6.6.1, with our own scripts for the search, the relaxations and the size correction", "known_error": "As it's run here, 22 levels of single acceptors were 0.12 eV from measured ones on average, or 29% of their mean depth. It gave no value for 2 more, which may be the harder ones. The tests of the method as it's run here weren't blind: the calculation, and our rules for which values count, were refined after results on those cases had been seen, though nothing was fitted to them."}, "values": {"host_band_gap_eV": 3.17, "stable_charges": [3, 2, 1, -1], "transition_levels": [{"charges": "+3/+2", "above_valence_band_eV": 0.96, "below_conduction_band_eV": 2.2}, {"charges": "+2/+1", "above_valence_band_eV": 1.76, "below_conduction_band_eV": 1.41}, {"charges": "+1/-1", "above_valence_band_eV": 1.77, "below_conduction_band_eV": 1.4}], "further_charges_may_be_stable": true}}, "DD-RSH-CAM": {"method": {"name": "DD-RSH-CAM supercell at one k-point, with the atoms relaxed from where r²SCAN left them after a search in PBEsol, and corrected for its size, with r²SCAN's changes of energy in a larger supercell of 160 atoms", "program": "Our DFT code, after the semilocal runs in VASP 6.6.1, with our own scripts for the search, the relaxations and the size correction", "known_error": "As it's run here, 20 levels of single acceptors were 0.53 eV from measured ones on average, or 122% of their mean depth, and mostly too deep. We count that as a miss. It gave no value for 4 more, which may be the harder ones. The tests of the method as it's run here weren't blind: the calculation, and our rules for which values count, were refined after results on those cases had been seen, though nothing was fitted to them."}, "values": {"host_band_gap_eV": 3.86, "stable_charges": [3, 2, -1], "further_charges_may_be_stable": true, "transition_levels": [{"charges": "+3/+2", "above_valence_band_eV": 1.53, "below_conduction_band_eV": 2.33}, {"charges": "+2/-1", "above_valence_band_eV": 2.43, "below_conduction_band_eV": 1.43}]}}}, "agreement": "The functionals r²SCAN, HSE06 and DD-RSH-CAM agree that this defect can turn positive (a donor level) or negative (an acceptor level), but not on its charges: in r²SCAN and DD-RSH-CAM it is stable at a charge of +3, +2 and −1; in HSE06 at +3, +2, +1 and −1. A level counts here however deep it is, and needn't dope the crystal. Further charges may be stable in each. Of the levels that can be compared, (+3/+2) differs most: r²SCAN, HSE06 and DD-RSH-CAM put it 27%, 30% and 40% of the way up their gaps, and differ by 13% of the gap. These results aren't independent: the hybrids start from r²SCAN's structures and spins, or from each other's, and try no other charge, and r²SCAN takes HSE06's band edges.", "formation_energy_from_the_elements_in_mid_gap": {"about": "The guest comes from its element at 0 K, and any atom that it replaces returns to its own, so no compound limits their chemical potentials. The Fermi level is in the middle of HSE06's gap, and each method has its own lowest charge there. The elements have r²SCAN's structures and magnetic orders in each method, but for weak moments and moves worth under 0.05 eV, and any change that r²SCAN found in a larger supercell is added in each. Unless it's noted otherwise, the r²SCAN and rev-vdW-DF2 values are VASP's, shifted by our DFT code's difference from it on single points in r²SCAN. The HSE06 value comes from the same code and supercells as its levels, with no dispersion forces. The rev-vdW-DF2 value comes from single points in VASP on r²SCAN's structures and spins, at each charge within 0.5 eV of the lowest in r²SCAN. HSE06's and rev-vdW-DF2's formation energies haven't been checked against measurements. HSE06's value rests on elemental W, and a hybrid is poorly suited to a metal with partly filled d bands. The shift of VASP's values is 0.32 eV upwards.", "r²SCAN": {"program": "VASP, shifted towards our DFT code", "charge": 2, "energy_eV": 3.78}, "HSE06": {"program": "our DFT code", "charge": 2, "energy_eV": 3.23, "by_charge_with_fermi_level_at_valence_band_top_eV": {"+3": -0.9, "+2": 0.06, "+1": 1.82, "−1": 5.35}}, "rev-vdW-DF2": {"program": "VASP, shifted towards our DFT code", "charge": 2, "energy_eV": 3.82}, "agreement": {"on_the_sign": "they agree", "spread_eV": 0.59, "spread_as_percent_of_the_mean_size": 16}}, "explaining_quantities": {"about": "These are for the first supercell, and the charges that came out stable, except those whose energy is only an estimate. Each functional relaxes from the last one's structure, and stops once it's predicted to gain under 8 meV more (16 in r²SCAN, after its first step), so distances may be a few hundredths of an Å off its own minimum, or still the last one's. One k-point can split bonds that should be equal, by as much as 6% for a soft centre in a narrow gap, and so a splitting of that size doesn't show a real distortion. A guest's move off its site may be false too. Orbitals are Kohn–Sham ones at the supercell's one k-point, which misses the band edges, and count from that functional's own valence-band top with no correction for the cell's charge, so they aren't transition levels. The nearest atoms needn't all be bonded.", "host_band_edges_on_r²SCAN's_structure_with_the_mean_potentials_aligned": {"r²SCAN": {"valence_band_top_eV": 0.0, "conduction_band_bottom_eV": 2.1}, "HSE06": {"valence_band_top_eV": -0.67, "conduction_band_bottom_eV": 2.43}}, "host_static_permittivity_in_r²SCAN_principal_values": [10.3, 37.6, 60.6], "r²SCAN": {"moments_and_shares": "within VASP's atomic spheres", "nearest_atoms_of_the_replaced_atom_Å": {"O": [1.76, 1.81, 1.82, 1.99, 2.02, 2.18]}, "by_charge": {"+3": {"nearest_atoms_Å": {"O": [1.5, 1.5, 1.52, 1.63, 2.49, 2.64]}, "guest_off_its_site_Å": 0.78, "largest_move_of_a_host_atom_Å": 1.6, "the_cell's_moment_μB": 0, "highest_filled_orbital": {"eV": 0.73, "percent_on_the_guest": 1}, "lowest_empty_orbital": {"eV": 2.54, "percent_on_the_guest": 0}}, "+2": {"nearest_atoms_Å": {"O": [1.48, 1.51, 1.51, 1.72, 2.41, 2.89]}, "guest_off_its_site_Å": 0.75, "largest_move_of_a_host_atom_Å": 1.51, "the_cell's_moment_μB": 1, "moment_on_the_guest_μB": -0.01, "highest_filled_orbital": {"eV": 0.25, "percent_on_the_guest": 0}, "lowest_empty_orbital": {"eV": 1.29, "percent_on_the_guest": 0}}, "-1": {"nearest_atoms_Å": {"O": [1.51, 1.52, 1.54, 1.63, 2.69, 2.77]}, "guest_off_its_site_Å": 0.52, "largest_move_of_a_host_atom_Å": 0.54, "the_cell's_moment_μB": 0, "highest_filled_orbital": {"eV": 0.2, "percent_on_the_guest": 0}, "lowest_empty_orbital": {"eV": 2.51, "percent_on_the_guest": 0}}}}, "HSE06": {"moments_and_shares": "Hirshfeld's and Voronoi's, in our DFT code", "nearest_atoms_of_the_replaced_atom_Å": {"O": [1.74, 1.8, 1.81, 1.98, 2.01, 2.18]}, "by_charge": {"+3": {"nearest_atoms_Å": {"O": [1.5, 1.5, 1.52, 1.63, 2.45, 2.61]}, "guest_off_its_site_Å": 0.76, "largest_move_of_a_host_atom_Å": 1.6, "the_cell's_moment_μB": 0, "highest_filled_orbital": {"eV": 0.56, "percent_on_the_guest": 1}, "lowest_empty_orbital": {"eV": 3.59, "percent_on_the_guest": 0}}, "+2": {"nearest_atoms_Å": {"O": [1.47, 1.51, 1.51, 1.72, 2.39, 2.87]}, "guest_off_its_site_Å": 0.75, "largest_move_of_a_host_atom_Å": 1.47, "the_cell's_moment_μB": 1, "moment_on_the_guest_μB": 0.01, "highest_filled_orbital": {"eV": 0.26, "percent_on_the_guest": 0}, "lowest_empty_orbital": {"eV": 2.75, "percent_on_the_guest": 1}}, "+1": {"nearest_atoms_Å": {"O": [1.49, 1.52, 1.54, 1.61, 2.35, 2.87]}, "guest_off_its_site_Å": 0.63, "largest_move_of_a_host_atom_Å": 1.3, "the_cell's_moment_μB": 0, "highest_filled_orbital": {"eV": 0.25, "percent_on_the_guest": 1}, "lowest_empty_orbital": {"eV": 3.23, "percent_on_the_guest": 0}}, "-1": {"nearest_atoms_Å": {"O": [1.51, 1.52, 1.54, 1.63, 2.67, 2.77]}, "guest_off_its_site_Å": 0.51, "largest_move_of_a_host_atom_Å": 0.55, "the_cell's_moment_μB": 0, "highest_filled_orbital": {"eV": 0.13, "percent_on_the_guest": 1}, "lowest_empty_orbital": {"eV": 3.55, "percent_on_the_guest": 0}}}}, "DD-RSH-CAM": {"moments_and_shares": "Hirshfeld's and Voronoi's, in our DFT code", "nearest_atoms_of_the_replaced_atom_Å": {"O": [1.73, 1.79, 1.8, 1.97, 1.99]}, "by_charge": {"+3": {"nearest_atoms_Å": {"O": [1.48, 1.49, 1.5, 1.6, 2.44]}, "guest_off_its_site_Å": 0.76, "largest_move_of_a_host_atom_Å": 1.67, "the_cell's_moment_μB": 0, "highest_filled_orbital": {"eV": 0.3, "percent_on_the_guest": 1}, "lowest_empty_orbital": {"eV": 4.35, "percent_on_the_guest": 0}}, "+2": {"nearest_atoms_Å": {"O": [1.46, 1.49, 1.5, 1.69, 2.36]}, "guest_off_its_site_Å": 0.75, "largest_move_of_a_host_atom_Å": 1.5, "the_cell's_moment_μB": 1, "moment_on_the_guest_μB": 0.01, "highest_filled_orbital": {"eV": 0.23, "percent_on_the_guest": 0}, "lowest_empty_orbital": {"eV": 3.89, "percent_on_the_guest": 0}}, "-1": {"nearest_atoms_Å": {"O": [1.49, 1.5, 1.53, 1.62, 2.65]}, "guest_off_its_site_Å": 0.51, "largest_move_of_a_host_atom_Å": 0.55, "the_cell's_moment_μB": 0, "highest_filled_orbital": {"eV": 0.03, "percent_on_the_guest": 1}, "lowest_empty_orbital": {"eV": 4.28, "percent_on_the_guest": 0}}}}}, "structure": {"host": {"relaxed_in": "r²SCAN", "relaxed_by": "our DFT code", "cell": {"a": 5.285, "b": 5.195, "c": 7.74, "beta": 91.36}, "sites": [["W", "4e", 0.2458, 0.2352, 0.2141], ["O", "4e", 0.0393, 0.5369, 0.2825], ["O", "4e", 0.2482, 0.1853, 0.494], ["O", "4e", 0.469, 0.5314, 0.7175]], "starting_structure": "a calculated one from the Materials Project"}, "defect_in_r²SCAN": {"supercell_vectors_Å": [[0.0, -10.39, 0.0], [10.571, 0.0, 0.012], [5.093, -5.195, 7.743]], "the_16_nearest_atoms_from_the_guest_by_charge_Å": {"+3": [["O", -1.0, 1.02, 0.45], ["O", 0.05, -0.21, -1.49], ["O", 1.37, 0.3, 0.6], ["O", -0.61, -1.32, 0.73], ["O", 0.47, -2.12, 1.22], ["O", 1.28, -2.31, 0.05], ["O", 1.11, 2.95, 0.22], ["W", 2.62, 1.81, 0.64], ["W", -2.71, 1.93, 0.63], ["O", -2.58, 1.62, -1.53], ["O", 2.66, 1.67, -1.5], ["W", 0.28, -0.67, -3.41], ["O", -3.74, 0.47, 0.65], ["O", -1.56, 3.5, 0.11], ["O", -1.0, -2.17, -3.12], ["O", -1.39, 0.37, -3.67]], "+2": [["O", 0.4, 0.24, -1.4], ["O", -0.93, -1.16, 0.25], ["O", -0.38, 1.21, 0.82], ["O", 1.5, -0.49, 0.68], ["O", 1.67, -1.73, 0.24], ["O", 0.35, -0.75, 2.77], ["O", -1.96, 1.98, -1.22], ["W", -2.1, 2.31, 0.9], ["O", -3.18, 0.88, 0.91], ["W", -1.86, -2.75, 0.92], ["O", -0.51, -1.72, -3.0], ["W", 0.61, -0.12, -3.48], ["O", -0.9, 0.89, -3.59], ["O", 1.73, 3.38, 0.47], ["O", 2.08, -1.39, -2.91], ["O", 3.13, 1.94, -1.12]], "-1": [["O", -0.53, 1.24, 0.69], ["O", 0.41, 0.39, -1.41], ["O", -1.13, -1.04, 0.09], ["O", 1.26, -0.92, 0.46], ["O", 2.04, 1.39, 1.06], ["O", 0.21, -0.33, 2.75], ["O", -0.62, -1.36, -2.94], ["O", -2.15, 2.37, -1.27], ["W", -2.21, -2.5, 0.88], ["W", 0.5, 0.24, -3.46], ["W", 2.72, -2.11, 0.82], ["W", -2.24, 2.69, 0.84], ["O", -3.3, 1.19, 0.85], ["O", -0.8, -3.66, 0.82], ["O", -2.28, -2.85, -1.31], ["O", -1.09, 1.26, -3.53]]}}}, "notes": {"on all the methods": ["Charges from +3 to −1 were calculated, in a supercell of 64 atoms whose images lie 10.4 Å apart. There, at one mean-value k-point, away from Γ, VASP relaxed 126 defect structures with PBEsol, and then, with r²SCAN, the best at each charge that the defect held. A relaxation stops, often at its first step in the second functional, once it is predicted to gain under 4 meV more in the first or 8 meV in the second (16 after its first step), and that gain is counted. One that runs out of steps may have up to 50 meV left. The size correction (after Kumagai and Oba) uses a static permittivity of 10 to 61 by axis. Of the structures in PBEsol, 60 began from random distortions, at charges of +3, +2, +1, 0 and −1, and eleven of these came to no usable end. Where PBEsol left other forms near the best there, the lowest few were relaxed in r²SCAN too. Last, four in PBEsol began from the best structure of a nearby charge. That stage, with its finds carried to nearby charges, lowered the first supercell's own state by 0.56 eV at −1. Since the first supercell's size can decide between close structures, two more of them, at charges of +1 and −1, were relaxed in r²SCAN in a larger one too. No clearly lower state came of that.", "Only the nearest neighbours are listed, so longer bonds may be left out.", "Every value leaves out spin–orbit coupling, which in r²SCAN narrows the host's gap by 0.05 eV (2%).", "The host was relaxed with its symmetry kept. On a coarser k-mesh that both codes took, VASP's gap with the supercell's PAW files differs from our DFT code's in HSE06 by −0.182 eV (−5.9%), and in DD-RSH-CAM by −0.275 eV (−7.0%). The conduction-band bottom is set by our DFT code's gap, so depths below it from VASP's cells would change by as much against VASP's own.", "DD-RSH-CAM's share of exact exchange comes from the electronic permittivity in r²SCAN, and wasn't made self-consistent. Fitted to the screening in the random-phase approximation on r²SCAN's bands, its inverse range is 1.33 Å⁻¹.", "The search can still miss a lower structure. In 91 settled defects of a random sample, twelve further random starting structures at each charge that they held lowered the least energy at some Fermi level by over 0.1 eV in 11, in r²SCAN's first supercell. The median of those falls was 0.4 eV (17% of the gap), and the largest 1.9 eV. Counting unstable charges too, 27 of 424 states fell by over 0.1 eV. This record's values include no such further random structures.", "To scale any error here, 0.1 eV is 3.2% of this crystal's gap in HSE06. The tests and other runs of ours that the methods' notes cite mostly used earlier builds of the programs."], "on r²SCAN": ["Aligned by the mean electrostatic potential, HSE06's valence-band top lies 0.67 eV below r²SCAN's, and its conduction-band bottom 0.33 eV above r²SCAN's, whose gap is 2.10 eV with the supercell's settings. Unless it is said below, a deep level stays put while those edges move, so its depth changes by that edge's shift.", "With r²SCAN, VASP also relaxed the states that are stable or nearly so in a larger supercell, of 160 atoms whose images lie 13.9 Å apart, and corrected them likewise. That changed their energies by +0.03 eV at +3, −0.17 eV at +2, +0.15 eV at +1, +0.06 eV at 0 and +0.26 eV at −1. The results include those changes, while the structures are the first cell's. Any other charge takes the change of the nearest one that was repeated. Counting from the valence-band top, the first cell alone gave (+3/+2) at 1.04 eV; (+2/+1) at 1.37 eV; (+1/−1) at 1.59 eV. A still larger cell might move (+3/+2) and (+2/−1) by up to as much again, either way.", "The level (+2/−1) takes more than one electron at once (negative U), and there the charge +1 lies 0.03 eV higher and 0 lies 0.60 eV higher.", "At a charge of −1, it has 4 O at 1.51 to 1.63 Å, where W had 5 O at 1.75 to 2.00 Å (of which 1 O is now 2.69 Å away), and lies 0.5 Å off the site. At a charge of +2, with one unpaired electron and 84% of the atoms' spin on two O, it has 4 O at 1.48 to 1.72 Å, where W had 5 O at 1.75 to 2.00 Å (of which 1 O is now 2.41 Å away), and lies 0.8 Å off the site, and one O atom has moved 1.5 Å towards the defect's site, and two O have formed a bond of 1.33 Å. At a charge of +3, it has 4 O at 1.50 to 1.63 Å, where W had 5 O at 1.75 to 2.00 Å (of which 1 O is now 2.64 Å away), and lies 0.8 Å off the site, and one O atom has moved 1.6 Å off its site, and two O have formed a bond of 1.44 Å.", "O₂ is taken as no richer than at 1000 K and 1 bar, and all else is at 0 K. With the Fermi level less than 0.27 eV above the valence-band top its energy is below zero, so it would form until it had pushed the Fermi level back.", "In such a compound of W, HSE06's gap may be too wide as well as too narrow, and the levels' depths err with it. The edges' error also passes into the formation energies of charged states, and of those with a shallow or localised carrier.", "At a charge of +3 or +2, some of the holes are in a bond between the host's own O atoms. In r²SCAN the lowest such bond that we found in the perfect crystal, calculated likewise, has its own level (+2/0) 0.55 eV above the valence-band top. To move two of the defect's holes into one far away would cost 1.41 eV at +3 and 2.80 eV at +2. The perfect crystal wasn't tried with several such bonds, which may attract each other, so a level at which a second one forms may still be the host's.", "The chemical potentials rest on energies at 0 K in r²SCAN, by our DFT code, of the elements, the host and any competing phases, each relaxed within its symmetry and searched for lower magnetic states in small cells. Those phases were picked from lists of known and predicted crystals by earlier calculations and learned potentials' estimates, so one may have been missed. Unmeasured cells that seem to be only the host with a little of the guest weren't counted.", "Between the charges +3 and +2 this P's Bader charge changes by only 0.04 e, so the carriers that make that difference probably lie mostly on the host's atoms.", "Between the charges +2 and −1 this P's Bader charge changes by only 0.01 e, so the carriers that make that difference probably lie mostly on the host's atoms.", "This P has no valence electron left to give once the defect's charge is −1, so at +3 the further holes are on the host's atoms."], "on HSE06": ["Our DFT code then relaxed the perfect cell and five of the defect's structures in HSE06, on the same lattice. The perfect cell's atoms moved by up to 0.07 Å, which gained 0.30 eV, and the defect's structures were given the same moves beforehand. The valence-band top and the gap of 3.17 eV are HSE06's by our DFT code for the crystal's own cell, whose atoms were relaxed likewise, but on a k-mesh and with its symmetry kept. That widened the gap by 0.06 eV.", "At each structure's end our DFT code searched for a lower electronic state, with the net spin free. The atoms were held in that search, so it can miss a state that is lower only once they have moved. For the states that count it found none more than 0.03 eV lower.", "With r²SCAN, VASP also relaxed the states that are stable or nearly so in a larger supercell, of 160 atoms whose images lie 13.9 Å apart, and corrected them likewise. That changed their energies by +0.03 eV at +3, −0.17 eV at +2, +0.15 eV at +1, +0.06 eV at 0 and +0.26 eV at −1. HSE06 wasn't run in that cell, and its energies at those charges are given the same changes. A still larger cell might move a level by up to as much again, either way. Any other charge takes the change of the nearest one that was repeated.", "As the Fermi level rises through the gap, the defect's charge goes from +3 to +2, then +1, then −1. (+3/+2) lies 0.96 eV above the valence-band top and 2.20 eV below the conduction-band bottom. (+2/+1) lies 1.76 eV above the valence-band top and 1.41 eV below the conduction-band bottom. (+1/−1) lies 1.77 eV above the valence-band top and 1.40 eV below the conduction-band bottom. It takes more than one electron at once (negative U), and there the charge 0 lies 0.76 eV higher.", "Counting from the valence-band top, the study from r²SCAN's energies, in HSE06's gap of 3.10 eV on r²SCAN's structure, has (+3/+2) at 0.84 eV; (+2/−1) at 1.66 eV.", "At a charge of −1, it has 4 O at 1.51 to 1.63 Å, where W had 5 O at 1.74 to 1.99 Å (of which 1 O is now 2.67 Å away), and lies 0.5 Å off the site. At a charge of +1, it has 4 O at 1.49 to 1.61 Å, where W had 5 O at 1.74 to 1.99 Å (of which 1 O is now 2.35 Å away), and lies 0.6 Å off the site, and one O atom has moved 1.3 Å towards the defect's site, and two O have formed a bond of 1.43 Å. At a charge of +2, with one unpaired electron and 91% of the atoms' spin on two O, it has 4 O at 1.47 to 1.72 Å, where W had 5 O at 1.74 to 1.99 Å (of which 1 O is now 2.39 Å away), and lies 0.8 Å off the site, and one O atom has moved 1.5 Å towards the defect's site, and two O have formed a bond of 1.30 Å. At a charge of +3, it has 4 O at 1.50 to 1.63 Å, where W had 5 O at 1.74 to 1.99 Å (of which 1 O is now 2.61 Å away), and lies 0.8 Å off the site, and one O atom has moved 1.6 Å off its site, and two O have formed a bond of 1.38 Å.", "The defect's own relaxation in HSE06 gained 0.15 eV at +3, 0.15 eV at +2, 0.15 eV at +1, 0.09 eV at 0 and 0.09 eV at −1.", "In such a compound of W, HSE06's gap may be too wide as well as too narrow, and the levels' depths err with it.", "The search didn't go past a charge of +3, at which two O are bonded to each other. Such a state can often take a further hole, so a higher charge may be stable.", "The search can miss holes that are trapped on separate anions, and the hybrid was given a further start for them only where its notes say so, on one choice of atoms. So a state with several holes may lie lower than any here, by some tenths of an eV or more, which would move or add levels on the valence band's side.", "At a charge of +3, some of the holes are in a bond between the host's own O atoms. In HSE06 the lowest such bond that we found in the perfect crystal, calculated likewise, has its own level (+2/0) 0.67 eV above the valence-band top. To move two of the defect's holes into one far away would cost 1.39 eV at +3. The perfect crystal wasn't tried with several such bonds, which may attract each other, so a level at which a second one forms may still be the host's.", "This P has no valence electron left to give once the defect's charge is −1, so at +1 and +3 the further holes are on the host's atoms."], "on DD-RSH-CAM": ["Our DFT code then relaxed the perfect cell and five of the defect's structures in DD-RSH-CAM, on the same lattice. The perfect cell's atoms moved by up to 0.16 Å, which gained 1.24 eV, and the defect's structures were given the same moves beforehand. The valence-band top and the gap of 3.86 eV are DD-RSH-CAM's by our DFT code for the crystal's own cell, whose atoms were relaxed likewise, but on a k-mesh and with its symmetry kept. That narrowed the gap by 0.04 eV. DD-RSH-CAM's share of exact exchange falls from 100% at short range to 19% at long range, which is the inverse of the crystal's electronic permittivity, and is half way between at 0.4 Å. Where a band edge is made of d levels whose shell isn't full, DD-RSH-CAM's gap can be far too wide: by 1 to 3 eV in the monoxides from MnO to NiO (Liu et al., 2020, J. Phys.: Condens. Matter 32, 015502). In our tests it is 0.7 eV too wide in TiO₂, whose shell is empty, and in LiCoO₂, whose cobalt has no moment, it is 6.5 eV where HSE06 gives 4.2.", "At each structure's end our DFT code searched for a lower electronic state, with the net spin free. The atoms were held in that search, so it can miss a state that is lower only once they have moved. For the states that count it found none more than 0.03 eV lower.", "With r²SCAN, VASP also relaxed the states that are stable or nearly so in a larger supercell, of 160 atoms whose images lie 13.9 Å apart, and corrected them likewise. That changed their energies by +0.03 eV at +3, −0.17 eV at +2, +0.15 eV at +1, +0.06 eV at 0 and +0.26 eV at −1. DD-RSH-CAM wasn't run in that cell, and its energies at those charges are given the same changes. A still larger cell might move a level by up to as much again, either way. Any other charge takes the change of the nearest one that was repeated.", "As the Fermi level rises through the gap, the defect's charge goes from +3 to +2, then −1. (+3/+2) lies 1.53 eV above the valence-band top and 2.33 eV below the conduction-band bottom. (+2/−1) lies 2.43 eV above the valence-band top and 1.43 eV below the conduction-band bottom. It takes more than one electron at once (negative U), and there the charge +1 lies 0.00 eV higher and 0 lies 0.75 eV higher.", "Counting from the valence-band top, the study from r²SCAN's energies, in HSE06's gap of 3.1 eV, has (+3/+2) at 0.84 eV; (+2/−1) at 1.66 eV. That puts (+3/+2) 2.27 eV and (+2/−1) 1.45 eV below HSE06's conduction-band bottom.", "At a charge of −1, it has 4 O at 1.49 to 1.62 Å, where W had 5 O at 1.72 to 1.98 Å (of which 1 O is now 2.65 Å away), and lies 0.5 Å off the site. At a charge of +2, with one unpaired electron and 93% of the atoms' spin on two O, it has 4 O at 1.46 to 1.69 Å, where W had 5 O at 1.72 to 1.98 Å (of which 1 O is now 2.36 Å away), and lies 0.7 Å off the site, and one O atom has moved 1.5 Å towards the defect's site, and two O have formed a bond of 1.28 Å. At a charge of +3, it has 4 O at 1.48 to 1.60 Å, where W had 5 O at 1.72 to 1.98 Å (of which 1 O is now 2.60 Å away), and lies 0.8 Å off the site, and one O atom has moved 1.7 Å off its site, and two O have formed a bond of 1.37 Å.", "The defect's own relaxation in DD-RSH-CAM gained 1.02 eV at +3, 0.66 eV at +2, 0.69 eV at +1, 0.39 eV at 0 and 0.33 eV at −1.", "The search can miss holes that are trapped on separate anions, and the hybrid was given a further start for them only where its notes say so, on one choice of atoms. So a state with several holes may lie lower than any here, by some tenths of an eV or more, which would move or add levels on the valence band's side.", "At a charge of +3 or +2, some of the holes are in a bond between the host's own O atoms. In DD-RSH-CAM the lowest such bond that we found in the perfect crystal, calculated likewise, has its own level (+2/0) 1.24 eV above the valence-band top. To move two of the defect's holes into one far away would cost 1.48 eV at +3 and 3.12 eV at +2. The perfect crystal wasn't tried with several such bonds, which may attract each other, so a level at which a second one forms may still be the host's.", "This P has no valence electron left to give once the defect's charge is −1, so at +3 the further holes are on the host's atoms."]}, "run_times": ["HSE06 single point, with a search for lower states, in our DFT code (64 atoms): 390 s on 8 vCPUs (AMD EPYC).", "HSE06 relaxation, with a search for lower states, in our DFT code (64 atoms): 168 s on 8 vCPUs (AMD EPYC).", "HSE06 band edges of the host in our DFT code (16 atoms): 20 s on 16 vCPUs (AMD EPYC).", "HSE06 relaxation of the host's own cell in our DFT code (16 atoms): 77 s on 8 vCPUs (AMD EPYC).", "HSE06 band edges of the host in our DFT code (16 atoms): 58 s on 8 vCPUs (Intel Xeon).", "HSE06 relaxation, with a search for lower states, in our DFT code, 5 runs (64 atoms): 15 to 27 s each on one H200.", "DD-RSH-CAM single point, with a search for lower states, in our DFT code (64 atoms): 540 s on 8 vCPUs (AMD EPYC).", "DD-RSH-CAM relaxation, with a search for lower states, in our DFT code (64 atoms): 377 s on 8 vCPUs (AMD EPYC).", "DD-RSH-CAM band edges of the host in our DFT code (16 atoms): 30 s on 16 vCPUs (AMD EPYC).", "DD-RSH-CAM relaxation of the host's own cell in our DFT code (16 atoms): 395 s on 8 vCPUs (Intel Xeon).", "DD-RSH-CAM band edges of the host in our DFT code (16 atoms): 154 s on 8 vCPUs (Intel Xeon).", "DD-RSH-CAM relaxation, with a search for lower states, in our DFT code, 6 runs (64 atoms): 22 to 50 s each on one H200.", "HSE06 single point of a reference in our DFT code, 2 runs (1 to 4 atoms): 19 to 20 s each on 8 vCPUs (AMD EPYC).", "r²SCAN single point, with a search for lower states, in our DFT code, 4 runs (64 atoms): 30 to 81 s each on 8 vCPUs (AMD EPYC, Intel Xeon).", "r²SCAN single point of a reference in our DFT code, 2 runs (1 to 4 atoms): 3 to 4 s each on 8 vCPUs (AMD EPYC)."]}